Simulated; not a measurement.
{"formula": "Cs3LaI6", "space_group": "P4_2/m", "property": "lattice thermal conductivity", "of": {"temperature_K": 600}, "method": {"name": "the phonons' Boltzmann equation with three-phonon, four-phonon and isotope scattering, and wave-like tunnelling between branches, on forces from r²SCAN+rVV10", "program": "The DFT code, phono3py 4.13 and FourPhonon 1.3, with our own scripts for the force constants", "known_error": "In our tests near 300 K, some in PBEsol, crystals that were too anharmonic for this method or had imaginary modes came out at 0.3 to 4 times the measured value."}, "notes": ["The crystal is taken as perfectly ordered, and any mixing of its elements on one kind of site, as in a solid solution, would usually lower the conductivity, and greatly if their masses differ widely.", "An element's sites are numbered in the order in which the structure lists them.", "Wavevectors q are in the reciprocal axes of the conventional cell.", "The values leave out spin–orbit coupling.", "The remaining notes are on the crystal's structure and ground state.", "The gap of a halide in r²SCAN+rVV10 is typically 25 to 35% too narrow, by our tests.", "With spin–orbit coupling a gap in r²SCAN+rVV10 is usually too narrow, so it needn't be nearer the real one than the gap without."], "caution": "Some of these results are doubtful; see the notes after them.", "values": {"conductivity_W_per_m_K": null}, "structure": {"cell": {"a": 10.542, "c": 8.645}, "sites": [["Cs", "2a", 0, 0, 0], ["Cs", "4j", 0.4062, 0.2314, 0], ["La", "2c", 0, 0.5, 0], ["I", "4j", 0.2891, 0.5748, 0], ["I", "8k", 0.0675, 0.2965, 0.2557]], "relaxed_in": "r²SCAN+rVV10", "starting_structure": "a calculated one from the Materials Project"}, "ground_state": {"method": "r²SCAN+rVV10", "program": "dft", "energy_above_hull_meV_per_atom": 0, "magnetic_order": "none"}, "notes_on_the_results": {"notes": ["The conductivity isn't settled, since in displacements as large as thermal motion's at 600 K the cubic forces are 40.1% of the harmonic ones, and we trust force constants of the lattice at rest only up to 30%. The fitted force constants give no imaginary phonon.", "Its phonons' widths are on average 37.8% of their frequencies, counting none as over 100%, where we trust this perturbation theory only up to 8%. Without four-phonon scattering, whose calculated rates are unsure once they are so high, the mean width would be 18.5%. The solution itself came to 0.12 W/(m K), as a mean over directions. That and the figures below may be far off, and count as no values. In our tests, crystals that were too anharmonic mostly came out at 0.4 to 0.9 times their measured conductivities, but CuI at 4 times. The force constants were fitted to the forces in 70 randomly displaced supercells, with Born charges found by perturbation theory with r²SCAN.", "By direction, the solution came to 0.13 W/(m K) in the plane of a and b, and 0.10 along c.", "The heat capacity is 0.86 MJ/(m³ K). In displacements as large as classical thermal motion's, the cubic forces are 40% of the harmonic ones. The strongest bonds set that figure, which says little of a loosely held atom. Over all the modes, most of which carry little heat, the phonons' widths are on average 37.8% of their frequencies, and would be 18.5% without four-phonon scattering. Four-phonon collisions make 40% of the scattering of those that carry the heat.", "Half of the heat is carried by phonons below 14 cm⁻¹, and nine tenths below 101, in a spectrum that reaches 156 and whose widest gap runs from 78 to 94. Half is carried by free paths of over 0.65 nm, in modes that hold 0.63% of the heat capacity. Half is carried by phonons that are faster than 0.92 km/s, and half by those that live longer than 0.75 ps. These medians follow whichever modes still carry the heat, so more scattering can raise them.", "By frequency, in steps of 20 cm⁻¹ from zero, the shares of the heat are 53, 10, 15, 9, 2, 2, 2 and 7%. By branch, counted from the lowest at each wavevector, the first 6 carry 14, 33, 5, 0, 2 and 1%, and the other 54 together 44%.", "These are the 8 modes with the largest shares of the heat on this mesh of 343 wavevectors, each with its number of equivalent wavevectors, its frequency, speed and lifetime, and their joint share: branch 2 at q = (1/7, 0, 0), ×4, 5 cm⁻¹, 1.2 km/s, 20 ps, 12.0%; branch 2 at q = (1/7, 1/7, 0), ×4, 8 cm⁻¹, 1.2 km/s, 9.9 ps, 5.7%; branch 2 at q = (1/7, 0, 1/7), ×8, 9 cm⁻¹, 1.1 km/s, 4.7 ps, 5.4%; branch 1 at q = (1/7, 0, 0), ×4, 5 cm⁻¹, 1.1 km/s, 8.8 ps, 4.3%; branch 3 at q = (1/7, 0, 0), ×4, 10 cm⁻¹, 2.2 km/s, 1.3 ps, 2.7%; branch 1 at q = (1/7, 0, 1/7), ×8, 8 cm⁻¹, 1.1 km/s, 2.7 ps, 2.6%; branch 2 at q = (2/7, 0, 0), ×4, 11 cm⁻¹, 1.1 km/s, 5.6 ps, 2.3%; branch 1 at q = (1/7, 1/7, 0), ×4, 7 cm⁻¹, 1.1 km/s, 4.2 ps, 1.9%. The modes nearest Γ also stand for the longer waves that the mesh misses, so their shares, and those of the lowest frequencies, depend on the mesh. The four-phonon rates are sampled at random, so the lifetime and share of a mode that is scattered mostly that way can be far off.", "It would be 23% higher without four-phonon scattering, the same with one isotope of each element, and the same by relaxation times. Tunnelling between modes gives 84% of it, or 0.10 W/(m K), which is left out of the shares of the heat above. Our own correction for the longest sound waves, which phono3py's mesh samples poorly, gives 2% of the conductivity. In grains of 100 nm, whose walls scatter every phonon, it is 0.12 W/(m K), or 100% as much. That includes 0.10 W/(m K) of tunnelling, which was calculated again with the walls' scattering added to the modes' widths. Of the heat in those grains, tunnelling aside, half is carried below 19 cm⁻¹ and nine tenths below 103, and the lowest three branches carry 50%. With tunnelling, the conductivity within such a grain is 0.12 W/(m K) along a, 0.12 along b and 0.10 along c. Tunnelling isn't calculated again for the mean values without four-phonon scattering and with one isotope of each element, but is held at 0.10 W/(m K).", "By the fitted force constants, the lowest optical mode at Γ is 17 cm⁻¹, with 79% of its kinetic energy on I (54% on I1 and 24% on I2) and 21% on Cs (21% on Cs2); and the lowest mode of the waves that double the cell, at X, is 12 cm⁻¹, moving the atoms mostly along c, with 74% of its kinetic energy on I (41% on I1 and 33% on I2) and 17% on Cs (11% on Cs2). Under 40 cm⁻¹ the fit can be off by tens of cm⁻¹, and can hide a weak instability. A mode can be low because its atoms are heavy, so these shares needn't show which atom is held most loosely.", "At 600 K its phonons are strongly damped. Heat then also shifts their frequencies, which is left out, and can change the value by a third or more.", "A separate calculation of its harmonic spectrum, by frozen waves, found no imaginary mode at its own wavevectors.", "The remaining notes are on the crystal's structure and ground state.", "The ground state's band edges weren't searched for again with spin–orbit coupling, so its gap with that may be too wide."]}, "run_times": {"this_property": ["Drawing of randomly displaced supercells: 1 s on 4 vCPUs (Intel Xeon).", "r²SCAN+rVV10 single point, 74 runs: from 9 s (60 atoms, 1 k-point) to 63 s (100 atoms, 4 k-points) on 16 vCPUs (AMD EPYC), summing to 30 min.", "r²SCAN DFPT permittivity and Born charges with their ground state (20 atoms, 3×3×3 k-mesh, further k-points of its own for the field's response): 52 s on 16 vCPUs (AMD EPYC).", "phono3py and FourPhonon, phonon Boltzmann transport with three-phonon scattering and randomly sampled four-phonon processes, after a fit of force constants to given forces (20 atoms, 343 three-phonon q-points): 4.1 min on 16 vCPUs (AMD EPYC).", "Together these used 9.3 vCPU-hours."]}}